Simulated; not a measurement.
{"formula": "LaY3Te6", "space_group": "P2_1/m", "property": "spin–orbit splittings at the band edges", "method": {"name": "r²SCAN with spin–orbit coupling", "program": "dft", "known_error": "In our tests on 11 semiconductors with no atom heavier than tellurium, r²SCAN's split-off energies were typically 5% under the measured ones (in Carrier and Wei, arXiv:cond-mat/0403409), while its gaps are usually too narrow, and its spin splittings have had only one test against measurement (Sakano et al., arXiv:1205.3005)."}, "notes": ["The bands, and so the gap, were made self-consistent with spin–orbit coupling, with no atom moved.", "The crystal has an inversion, which with time reversal keeps every level twofold, so no band's spins are split.", "Coordinates of k are in the reciprocal axes of the conventional cell.", "The remaining notes are on the crystal's structure and ground state.", "Without spin–orbit coupling, a narrow gap in r²SCAN+rVV10 of a compound of Sb, Te, Hg or Tl can be too wide as well as too narrow.", "With spin–orbit coupling a gap in r²SCAN+rVV10 is usually too narrow, so it needn't be nearer the real one than the gap without."], "caution": "Some of these results are doubtful; see the notes after them.", "values": {"r²SCAN_gap_without_the_coupling_eV": 0.58, "r²SCAN_gap_with_the_coupling_eV": 0.42, "valence_top_at": "Γ", "conduction_bottom_at": "near k = (0.17, 0, −0.08)", "valence_spin_splitting_meV": 0, "valence_spin_splitting_coefficient_α_eV_Å": 0, "conduction_spin_splitting_meV": 0, "conduction_spin_splitting_coefficient_α_eV_Å": 0}, "structure": {"cell": {"a": 12.495, "b": 4.403, "c": 12.825, "beta": 109.35}, "sites": [["La", "2e", 0.0486, 0.25, 0.1974], ["Y", "2e", 0.1563, 0.25, 0.5839], ["Y", "2e", 0.4388, 0.25, 0.3354], ["Y", "2e", 0.6811, 0.25, 0.0004], ["Te", "2e", 0.1184, 0.25, 0.9669], ["Te", "2e", 0.39, 0.25, 0.5579], ["Te", "2e", 0.4839, 0.25, 0.1171], ["Te", "2e", 0.7375, 0.25, 0.7741], ["Te", "2e", 0.8031, 0.25, 0.2496], ["Te", "2e", 0.9151, 0.25, 0.5945]], "relaxed_in": "r²SCAN+rVV10", "starting_structure": "a calculated one from the Alexandria database"}, "ground_state": {"method": "r²SCAN+rVV10", "program": "dft", "energy_above_hull_meV_per_atom": 9, "magnetic_order": "none"}, "notes_on_the_results": {"notes": ["Without the coupling, the valence edge at Γ has three levels within 435 meV. With it, the second pair of levels there lies 321 meV lower than the first, and the third 702 meV lower. The closest fit to one threefold level has a split-off energy of 450 meV. That doesn't count as a value, since levels so far apart may be unrelated, and fit by chance.", "Without the coupling, the conduction edge isn't a threefold level that lies clear of the other bands, so it gets no split-off energy.", "The remaining notes are on the crystal's structure and ground state.", "The ground state's band edges weren't searched for again with spin–orbit coupling, so its gap with that may be too wide."]}, "run_times": {"this_property": ["r²SCAN single point (20 atoms, 18 k-points): 17 s on 4 vCPUs (AMD EPYC).", "r²SCAN single point (20 atoms, 60 k-points): 12 s on 16 vCPUs (AMD EPYC).", "r²SCAN single point with band energies, 2 runs (20 atoms, 40 k-points): 12 s (bands at 5 k-points) and 36 s (bands at 92 k-points) on 16 vCPUs (AMD EPYC).", "r²SCAN+SOC single point with band energies (20 atoms, 24 k-points, with a search for the band edges over many further k-points): 46 s on 16 vCPUs (AMD EPYC).", "Together these used 29 vCPU-minutes."]}}